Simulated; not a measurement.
{"formula": "Ba2MoO5", "space_group": "P1", "property": "refractive index and optical absorption", "method": {"name": "r²SCAN by independent particles, moved to HSE06's gap, without excitons, local fields, phonons or spin–orbit coupling", "program": "dft", "known_error": "In our tests on 54 crystals with direct gaps over 1.2 eV, it missed the refractive index measured below the gap by 3% on average, while Abbe numbers were about a quarter too high, and absorption near the edge was often only half the measured."}, "notes": ["The onsets share the error of HSE06's gap. In our tests on 25 oxides of early transition metals to which it gave 2 to 4 eV, HSE06 missed the measured gap, mostly an edge of absorption, by 0.4 eV on average, and was usually too wide.", "The remaining notes are on the crystal's structure and ground state.", "The gap in r²SCAN is typically 20 to 30% too narrow, by our tests."], "caution": "The crystal's structure or ground state is in some doubt; see the notes after the results.", "values": {"refractive_index_at_long_wavelengths": 1.89, "electronic_permittivity": 3.58, "refractive_index_at_589_nm": 1.94, "refractive_index_at_589_nm_by_polarisation": {"at 44° from b": 1.91, "at 44° from a": 1.92, "along c": 1.98}, "birefringence_at_long_wavelengths": 0.067, "birefringence_at_589_nm": 0.077, "abbe_number": 27, "onset_of_direct_absorption_at_1_per_μm_eV": 3.75, "onset_above_band_gap_eV": 0.17, "onset_of_direct_absorption_at_10_per_μm_eV": 4.17, "direct_absorption_at_589_nm_per_μm": 0, "efficiency_of_an_ideal_solar_cell_0.5_μm_thick_by_direct_absorption_percent": 0.4}, "structure": {"cell": {"a": 4.436, "b": 11.704, "c": 11.982, "alpha": 90, "beta": 90.26, "gamma": 90.21}, "sites": [["Ba", "1a", 0, 0, 0], ["Ba", "1a", 0.0018, 0.0304, 0.3561], ["Ba", "1a", 0.0064, 0.53, 0.2794], ["Ba", "1a", 0.0198, 0.5007, 0.6353], ["Ba", "1a", 0.5083, 0.2306, 0.1346], ["Ba", "1a", 0.5209, 0.7013, 0.8562], ["Ba", "1a", 0.5223, 0.2012, 0.779], ["Ba", "1a", 0.5331, 0.7308, 0.5002], ["Mo", "1a", 0.1089, 0.929, 0.695], ["Mo", "1a", 0.4198, 0.8022, 0.1953], ["Mo", "1a", 0.4245, 0.3026, 0.4403], ["Mo", "1a", 0.9354, 0.4287, 0.9403], ["O", "1a", 0.0115, 0.8873, 0.5569], ["O", "1a", 0.0146, 0.8332, 0.8061], ["O", "1a", 0.0149, 0.1179, 0.1749], ["O", "1a", 0.021, 0.5733, 0.9057], ["O", "1a", 0.0226, 0.0733, 0.7291], ["O", "1a", 0.0281, 0.618, 0.4603], ["O", "1a", 0.0247, 0.8067, 0.1957], ["O", "1a", 0.0287, 0.3331, 0.8292], ["O", "1a", 0.0295, 0.3083, 0.4399], ["O", "1a", 0.0326, 0.3876, 0.0785], ["O", "1a", 0.504, 0.9239, 0.696], ["O", "1a", 0.5073, 0.1579, 0.4064], ["O", "1a", 0.5111, 0.1128, 0.9597], ["O", "1a", 0.508, 0.658, 0.2298], ["O", "1a", 0.5139, 0.8979, 0.3067], ["O", "1a", 0.5174, 0.3976, 0.3284], ["O", "1a", 0.5162, 0.8441, 0.0575], ["O", "1a", 0.5225, 0.6134, 0.6753], ["O", "1a", 0.5251, 0.3447, 0.578], ["O", "1a", 0.5402, 0.4228, 0.9394]], "relaxed_in": "r²SCAN", "starting_structure": "a calculated one from the Alexandria database"}, "ground_state": {"method": "r²SCAN", "program": "dft", "energy_above_hull_meV_per_atom": 77, "magnetic_order": "none"}, "notes_on_the_results": {"notes": ["Every transition is moved up by 1.02 eV, which makes the least direct gap 3.73 eV, as in HSE06. The band gap in HSE06 is 3.59 eV, and without phonons nothing is absorbed between the two.", "The transition across r²SCAN's least direct gap, at Γ, is weak: its Kane energy 2|p|²/m is 0.07 eV, as a mean over polarisations. Several states lie at each end, and the Kane energy is summed over those at one end. The first transition at that point whose mean Kane energy is 1 eV or more lies 2.41 eV higher.", "Some polarisation reaches 1 per μm at 3.74 eV, and at 3.83 eV all of them do, a spread of 0.09 eV. The first polarisation lies along c and the last at 42° from a, 90° apart.", "Up to 11 eV, the mean ε₂, smoothed, has peaks of 0.83 at 4.2 eV, 5.2 at 6.2 eV, 5.4 at 8.3 eV and 5.5 at 9.2 eV.", "The remaining notes are on the crystal's structure and ground state.", "The crystal lies 77 meV per atom above another structure of this formula, one built by analogy with a form of Ba₂IrO₅, in space group Pna2_1."]}, "run_times": {"this_property": ["HSE06 single point with band energies (32 atoms, 20 k-points, bands at 8 k-points): 1.8 min on 32 vCPUs (AMD EPYC).", "r²SCAN single point with independent-particle optics, 2 runs (32 atoms, 32 k-points): 42 s (1 k-point for the optics, 117 empty bands) and 24 min (180 empty bands) on 16 vCPUs (AMD EPYC).", "Together these used 7.5 vCPU-hours."]}}